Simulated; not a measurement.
{"formula": "C2H5N3OS", "space_group": "P2_1/c", "property": "lattice thermal conductivity", "of": {"temperature_K": 300}, "method": {"name": "the phonons' Boltzmann equation with three-phonon, four-phonon and isotope scattering, and wave-like tunnelling between branches, on forces from r²SCAN+rVV10", "program": "The DFT code, phono3py 4.13 and FourPhonon 1.3, with our own scripts for the force constants", "known_error": "In our tests near 300 K, some in PBEsol, crystals that were too anharmonic for this method or had imaginary modes came out at 0.3 to 4 times the measured value."}, "notes": ["An element's sites are numbered in the order in which the structure lists them.", "Wavevectors q are in the reciprocal axes of the conventional cell.", "The remaining notes are on the crystal's structure and ground state.", "In a crystal of molecules, the gap in r²SCAN+rVV10 was typically 35 to 45% narrower than by G₀W₀ in our tests."], "caution": "Some of these results are doubtful; see the notes after them.", "structure": {"cell": {"a": 7.206, "b": 7.277, "c": 9.36, "beta": 98.34}, "sites": [["C", "4e", 0.0152, 0.2037, 0.3996], ["C", "4e", 0.4185, 0.7402, 0.7487], ["H", "4e", 0.115, 0.0129, 0.7126], ["H", "4e", 0.1311, 0.514, 0.8113], ["H", "4e", 0.1474, 0.5901, 0.5296], ["H", "4e", 0.382, 0.6317, 0.0502], ["H", "4e", 0.4426, 0.1956, 0.2297], ["O", "4e", 0.3614, 0.6281, 0.8304], ["N", "4e", 0.0084, 0.0483, 0.3258], ["N", "4e", 0.1467, 0.7202, 0.5734], ["N", "4e", 0.3182, 0.7012, 0.1242], ["S", "4e", 0.2225, 0.1916, 0.9617]], "relaxed_in": "r²SCAN+rVV10", "starting_structure": "a measured one from the Crystallography Open Database"}, "values": {"conductivity_W_per_m_K": null}, "ground_state": {"method": "r²SCAN+rVV10", "program": "dft", "energy_above_hull_meV_per_atom": 169, "magnetic_order": "none"}, "notes_on_the_results": {"notes": ["The conductivity isn't settled, since the calculation gives its phonons a mean width of 30.2% of their frequencies, counting none as over 100%, which is too wide for the method, whose limit is 8%. That width may be the method's error, since the crystal has stiff bonds, with phonons up to 3540 cm⁻¹, and where such bonds swing, as in a molecular ion, this method can overstate four-phonon scattering. Without four-phonon scattering, whose calculated rates are unsure once they are so high, the mean width would be 4.1%. The fitted force constants give no imaginary phonon.", "Much of the heat would pass by tunnelling between modes, which this method overestimates in a crystal of weakly bound layers, chains or molecules. The solution itself came to 1.37 W/(m K), as a mean over directions. That and the figures below may be far off, and count as no values. In our tests, crystals that were too anharmonic mostly came out at 0.4 to 0.9 times their measured conductivities, but CuI at 4 times. The force constants were fitted to the forces in 70 randomly displaced supercells, with Born charges found by perturbation theory with r²SCAN.", "By direction, the solution came to 1.85 W/(m K) along a, 1.29 along b and 0.94 along c. The lowest isn't settled, since much of it is tunnelling between modes, which this method overestimates across weakly bound layers or chains. The middle principal value, 1.29, may be too high, since 90% of it is tunnelling between modes, which this method overestimates across weakly bound chains or molecules.", "The heat capacity is 1.75 MJ/(m³ K). In displacements as large as classical thermal motion's, the cubic forces are 14% of the harmonic ones. The strongest bonds set that figure, which says little of a loosely held atom. Over all the modes, most of which carry little heat, the phonons' widths are on average 30.2% of their frequencies, and would be 4.1% without four-phonon scattering. Four-phonon collisions make 56% of the scattering of those that carry the heat.", "Half of the heat is carried by phonons below 36 cm⁻¹, and nine tenths below 128, in a spectrum that reaches 3540 and whose widest gap runs from 1721 to 3050. Half is carried by free paths of over 3.0 nm, in modes that hold 0.61% of the heat capacity. Half is carried by phonons that are faster than 2.2 km/s, and half by those that live longer than 1.3 ps. These medians follow whichever modes still carry the heat, so more scattering can raise them.", "By frequency, in steps of 50 cm⁻¹ from zero, the shares of the heat are 72, 14, 5, 2, 0 and 1%, with 4% above 300. By branch, counted from the lowest at each wavevector, the first 6 carry 26, 29, 18, 2, 2 and 2%, and the other 138 together 21%.", "These are the 8 modes with the largest shares of the heat on this mesh of 75 wavevectors, each with its number of equivalent wavevectors, its frequency, speed and lifetime, and their joint share: branch 1 at q = (1/5, 1/5, 0), ×4, 29 cm⁻¹, 2.5 km/s, 2.8 ps, 7.7%; branch 2 at q = (1/5, 0, 0), ×2, 24 cm⁻¹, 2.6 km/s, 4.2 ps, 7.0%; branch 3 at q = (0, 1/5, 0), ×2, 34 cm⁻¹, 3.3 km/s, 2.2 ps, 6.0%; branch 1 at q = (1/5, 0, 0), ×2, 18 cm⁻¹, 2.0 km/s, 5.1 ps, 5.2%; branch 3 at q = (1/5, 0, 0), ×2, 44 cm⁻¹, 3.9 km/s, 1.3 ps, 4.9%; branch 2 at q = (1/5, 0, −1/3), ×2, 39 cm⁻¹, 2.6 km/s, 2.3 ps, 4.8%; branch 1 at q = (0, 0, 1/3), ×2, 29 cm⁻¹, 2.4 km/s, 1.8 ps, 3.8%; branch 2 at q = (1/5, 1/5, 0), ×4, 36 cm⁻¹, 2.4 km/s, 1.3 ps, 3.5%. The modes nearest Γ also stand for the longer waves that the mesh misses, so their shares, and those of the lowest frequencies, depend on the mesh. The four-phonon rates are sampled at random, so the lifetime and share of a mode that is scattered mostly that way can be far off.", "It would be 25% higher without four-phonon scattering, the same with one isotope of each element, and the same by relaxation times. Tunnelling between modes gives 89% of it, or 1.2 W/(m K), which is left out of the shares of the heat above. Our own correction for the longest sound waves, which phono3py's mesh samples poorly, gives 2% of the conductivity. In grains of 100 nm, whose walls scatter every phonon, it is 1.36 W/(m K), or 99% as much. That includes 1.2 W/(m K) of tunnelling, which was calculated again with the walls' scattering added to the modes' widths. Of the heat in those grains, tunnelling aside, half is carried below 36 cm⁻¹ and nine tenths below 133, and the lowest three branches carry 72%. Tunnelling isn't calculated again for the mean values without four-phonon scattering and with one isotope of each element, but is held at 1.2 W/(m K).", "By the fitted force constants, the lowest optical mode at Γ is 52 cm⁻¹, with 50% of its kinetic energy on S, 19% on N, 14% on C and 12% on O; and the lowest mode of the waves that double the cell, at q = (1/2, 0, 0), is 34 cm⁻¹, moving the atoms mostly along b, with 42% of its kinetic energy on S, 35% on N (13% on N2 and 13% on N1) and 15% on C (12% on C1). Under 40 cm⁻¹ the fit can be off by tens of cm⁻¹, and can hide a weak instability. A mode can be low because its atoms are heavy, so these shares needn't show which atom is held most loosely.", "At 300 K its phonons are strongly damped. Heat then also shifts their frequencies, which is left out, and can change the value by a third or more. The widths and the four-phonon share may be too high, and the conductivity too low, since the crystal has stiff bonds, with phonons up to 3540 cm⁻¹, and where such bonds swing, as in a molecular ion, this method can overstate four-phonon scattering. Hydrogen's zero-point motion is large, and its effect on the force constants is left out. In our test, r²SCAN gave LiH 1.5 times its measured conductivity, and NaH 3 times a pressed pellet's.", "A separate calculation of its harmonic spectrum, by frozen waves, found no imaginary mode at its own wavevectors."]}, "run_times": {"this_property": ["Drawing of randomly displaced supercells: 8 s on 4 vCPUs (AMD EPYC).", "r²SCAN+rVV10 single point, 74 runs: from 6 s (144 atoms, 2 k-points) to 65 s (240 atoms, 4 k-points) on 16 vCPUs, summing to 23 min.", "r²SCAN DFPT permittivity and Born charges with their ground state (48 atoms, 24 k-points, further k-points of its own for the field's response): 24 s on 16 vCPUs (Intel Xeon).", "phono3py and FourPhonon, phonon Boltzmann transport with three-phonon scattering and randomly sampled four-phonon processes, after a fit of force constants to given forces (48 atoms, 75 three-phonon q-points): 23 min on 16 vCPUs (AMD EPYC).", "Together these used 12 vCPU-hours."]}}